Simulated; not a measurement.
{"formula": "Ca3Pd2Sb3", "space_group": "Cmcm", "property": "Bader charges", "method": {"name": "r²SCAN, with Bader's analysis of the density", "program": "our DFT code", "known_error": "In our tests on over 100 crystals, our DFT code's and VASP's mean charges of an element differed by 0.01 e in the median, and by about 0.3 e at most, in perchlorates, where our DFT code's match a calculation with all the electrons."}, "notes": ["Sites are numbered by element in the order of the structure's list, and are given only where an element's atoms differ by 0.05 e or more.", "A Bader charge is not an oxidation state: in a salt it's usually smaller, and in an alloy it also counts how the atoms share the space.", "Our own script averages the atoms' charges, and gives any maximum of the density on a bond between two like atoms of a non-metal or metalloid to those atoms.", "Electrons between the atoms, as in an electride, count as an atom's unless the density has a maximum there.", "The values leave out spin–orbit coupling."], "structure": {"cell": {"a": 4.613, "b": 11.108, "c": 15.327}, "sites": [["Ca", "4c", 0, 0.1363, 0.25], ["Ca", "8f", 0, 0.4122, 0.1097], ["Pd", "8f", 0, 0.2956, 0.5994], ["Sb", "4c", 0, 0.8394, 0.25], ["Sb", "8f", 0, 0.1208, 0.0375]], "relaxed_in": "r²SCAN", "starting_structure": "a calculated one from the Alexandria database"}, "values": {"mean_charges_e": {"Ca": 1.4, "Pd": -0.88, "Sb": -0.82}, "charges_of_unlike_sites_e": {"Sb1": -1.37, "Sb2": -0.54}, "mean_basin_volumes_Å3": {"Ca": 14.8, "Pd": 25.5, "Sb": 33.7}}, "ground_state": {"method": "r²SCAN", "program": "our DFT code", "energy_above_hull_meV_per_atom": 15, "magnetic_order": "none"}, "run_times": {"this_property": ["Our DFT code, r²SCAN single point with Bader charges (16 atoms, 288 k-points): 19 s on 16 vCPUs (AMD EPYC)."]}}